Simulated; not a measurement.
{"formula": "Ba2CaV2O8", "space_group": "R-3m", "property": "electronic permittivity and Born charges", "method": {"name": "HSE06 perturbation theory, with the ions held, on the structure from r²SCAN", "program": "dft", "known_error": "In our tests of HSE06 on 19 crystals without moments, the electronic permittivity was typically 2% from the measured one, and at worst 35% too low."}, "notes": ["The indices and the reflectance, at normal incidence, hold well below the gap and above the vibrations, and the polarisability is by Clausius and Mossotti's relation. A single permittivity is a mean over directions, and the single index and the reflectance follow from the mean electronic permittivity. The principal indices are listed lowest first, and the birefringence is their spread.", "Tensors have x along a and y in the plane of a and b, and a Born tensor is that of the atom at its site's listed position, with a row for each direction of the field. An element's sites are numbered in the structure's order.", "The remaining notes are on the crystal's structure and ground state.", "In our tests on thirteen oxides of pentavalent V, the gap in r²SCAN was from 13% narrower than the measured one to 30% wider, and more often wider."], "caution": "Some of these results are doubtful; see the notes after them.", "values": {"electronic_permittivity": 3.56, "refractive_index": 1.89, "principal_refractive_indices": [1.876, 1.876, 1.911], "birefringence": 0.035, "reflectance_below_the_gap": 0.094, "electronic_polarisability_Å3_per_formula_unit": 21.5, "electronic_permittivity_tensor": [[3.52, 0, 0], [0, 3.52, 0], [0, 0, 3.65]], "born_charges_e": [{"site": "Ba", "mean": 3.06, "tensor": [[2.71, 0, 0], [0, 2.71, 0], [0, 0, 3.75]]}, {"site": "Ca", "mean": 2.59, "tensor": [[2.81, 0, 0], [0, 2.81, 0], [0, 0, 2.15]]}, {"site": "V", "mean": 3.58, "tensor": [[3.56, 0, 0], [0, 3.56, 0], [0, 0, 3.64]]}, {"site": "O1", "mean": -1.86, "tensor": [[-0.88, 0, 0], [0, -0.88, 0], [0, 0, -3.81]]}, {"site": "O2", "mean": -2.02, "tensor": [[-2.7, 0.76, 0.63], [0.76, -1.82, -0.36], [0.66, -0.38, -1.55]]}]}, "structure": {"cell": {"a": 5.711, "c": 20.779}, "sites": [["Ba", "6c", 0, 0, 0.2014], ["Ca", "3a", 0, 0, 0], ["V", "6c", 0, 0, 0.4006], ["O", "6c", 0, 0, 0.3203], ["O", "18h", 0.1685, 0.8315, 0.0939]], "relaxed_in": "r²SCAN", "starting_structure": "a calculated one from the Open Quantum Materials Database"}, "ground_state": {"method": "r²SCAN", "program": "dft", "energy_above_hull_meV_per_atom": 54, "magnetic_order": "none"}, "notes_on_the_results": {"notes": ["The structure's stability wasn't tested in HSE06. In r²SCAN a vibration at Γ is imaginary, at 69i cm⁻¹."]}, "run_times": {"this_property": ["HSE06 single point (13 atoms, 16 k-points): 11 s on 16 vCPUs (Intel Xeon).", "HSE06 DFPT permittivity and Born charges with their ground state (13 atoms, 16 k-points, further k-points of its own for the field's response): 56 s on 16 vCPUs (Intel Xeon).", "Together these used 18 vCPU-minutes."]}}